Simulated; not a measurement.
{"formula": "Ag3Sn", "space_group": "Pmmn", "property": "thermal expansion", "method": {"name": "the quasi-harmonic approximation to first order (Grüneisen's relation), by finite displacements in r²SCAN", "program": "The DFT code for the forces and stresses, with our own scripts for the phonons and their sums", "known_error": "In our test of r²SCAN on 24 metals, mostly elements, the mean coefficient near 300 K was typically 10% from the measured one, and nine in ten were within 27%, while along an axis r²SCAN and PBEsol differed by up to 7 × 10⁻⁶/K in seven metals, and by 17 in a layered one."}, "notes": ["The phonons are frozen waves at 4 special wavevectors, in supercells of up to 16 atoms, with the crystal pulled and pushed by up to 0.8%.", "The modes and the stiffness are kept as at 0 K, so above 300 K a real crystal's coefficient usually rises further than these do.", "The full quasi-harmonic approximation, which lets the crystal soften as it swells, is no surer than the first order. Here the full approximation takes each frequency as a straight line in the strain. In our test on seven cubic crystals, a fifth to a third of its rise over the first-order value came from that simplification.", "In our test, a finer set of wavevectors typically moved the Grüneisen parameter of a group of modes by under 0.1, but by up to 0.4, and its mean frequency by up to 6%.", "The listed modes are at the volume of 0 K, and their Grüneisen parameters are for pressure from all sides. A single mode's is less sure than a group's, above all at a low frequency.", "In a metal the axes are much less sure than their mean.", "Left out are defects, melting and other changes of phase, and any anharmonicity beyond the modes' shift with strain.", "A mean coefficient is over the directions, and at one temperature unless a range is named. The bulk moduli are Reuss's bound. Those at 0 and 300 K are the static lattice's at those temperatures' volumes, so they have only the softening that comes from swelling. The modes are grouped by frequency, and their Grüneisen parameters are weighted by heat capacity. Those, the thermal pressures and any compliances are at the volume of 0 K with zero-point motion, and the mean coefficient is the thermal pressure over three times the modulus there.", "Wavevectors q are in the reciprocal axes of the conventional cell.", "The values leave out spin–orbit coupling.", "The remaining notes are on the crystal's structure and ground state.", "r²SCAN puts grey tin, the reference for Sn, about 0.1 eV per atom too far below white tin, the metal (against the real difference in Mehl et al., arXiv:2010.07168). So a metal's formation energy can be about 0.1 eV too high for each Sn atom, as our fit to measured intermetallics also finds, with a wide scatter. That changes its energy above the hull only where elemental Sn is a competing phase."], "caution": "Some of these results are doubtful; see the notes after them.", "values": {"mean_linear_expansion_at_300_K_1e-6_per_K": 24, "expansion_by_axis_at_300_K_1e-6_per_K": {"a": 19.5, "b": 30, "c": 23}, "thermal_pressure_by_axis_at_300_K_MPa_per_K": {"a": 6.2, "b": 6.4, "c": 6.1}, "compliances_at_0_K_per_TPa": {"S11": 13.9, "S22": 16.6, "S33": 16.4, "S12": -5.29, "S13": -5.31, "S23": -7.09}, "mean_linear_expansion_by_temperature_1e-6_per_K": {"100 K": 21, "200 K": 24, "300 K": 24, "400 K": 24, "500 K": 24, "700 K": null, "1000 K": null, "1300 K": null}, "mean_linear_expansion_from_300_to_1000_K_1e-6_per_K": null, "fully_quasi_harmonic_expansion_at_300_K_1e-6_per_K": 31, "electrons_part_of_expansion_1e-6_per_K": 0.1, "mean_gruneisen_parameter_at_300_K": 2.87, "mean_frequency_by_third_of_the_modes_cm-1": {"lowest": 59, "middle": 84, "highest": 127}, "gruneisen_parameter_by_third_of_the_modes": {"lowest": 3.0, "middle": 2.9, "highest": 2.7}, "part_of_mean_expansion_by_third_of_the_modes_1e-6_per_K": {"lowest": 8.4, "middle": 8.1, "highest": 7.5}, "thermal_pressure_at_300_K_MPa_per_K": 6.2, "zero_point_swelling_percent_of_volume": 0.46, "volume_at_300_K_Å3_per_atom": 19.23, "density_at_300_K_g_per_cm3": 9.55, "static_bulk_modulus_GPa": 88, "bulk_modulus_at_0_K_GPa": 86, "bulk_modulus_at_300_K_GPa": 78, "heat_capacity_at_constant_pressure_at_300_K_J_per_K_mol_atoms": 26.3, "specific_heat_at_300_K_J_per_g_K": 0.237, "electrons_part_of_heat_capacity_J_per_K_mol_atoms": 0.2, "calculated_wavevectors": [{"at": "q = (0, 0, 1/2)", "percent_of_zone": 25.0, "modes_as_cm-1_and_gruneisen_parameter": [[39, 3.5], [43, 2.9], [48, 2.1], [49, 2.1], [59, 2.9], [62, 2.9], [68, 3.2], [73, 2.6], [74, 2.5], [80, 3.5], [81, 2.6], [85, 3.1], [89, 2.9], [96, 2.9], [100, 3.0], [105, 3.0], [105, 2.6], [111, 2.7], [118, 3.0], [121, 2.9], [130, 3.0], [133, 2.8], [136, 2.6], [138, 2.8]]}, {"at": "q = (0, 1/2, 1/2)", "percent_of_zone": 25.0, "modes_as_cm-1_and_gruneisen_parameter": [[51, 3.5], [51, 3.5], [54, 2.8], [54, 2.8], [56, 3.1], [56, 3.1], [62, 2.2], [62, 2.2], [79, 3.1], [79, 3.1], [83, 3.0], [83, 3.0], [105, 2.9], [105, 2.9], [107, 3.0], [107, 3.0], [116, 2.7], [116, 2.7], [121, 2.7], [121, 2.7], [122, 2.8], [122, 2.8], [127, 2.6], [127, 2.6]]}, {"at": "q = (1/2, 0, 1/2)", "percent_of_zone": 25.0, "modes_as_cm-1_and_gruneisen_parameter": [[53, 3.4], [53, 3.4], [62, 3.8], [62, 3.8], [64, 3.0], [64, 3.0], [70, 2.9], [70, 2.9], [71, 3.0], [71, 3.0], [74, 2.8], [74, 2.8], [79, 2.5], [79, 2.5], [80, 2.7], [80, 2.7], [121, 2.6], [121, 2.6], [125, 2.6], [125, 2.6], [136, 2.9], [136, 2.9], [143, 2.7], [143, 2.7]]}, {"at": "q = (1/2, 1/2, 1/2)", "percent_of_zone": 25.0, "modes_as_cm-1_and_gruneisen_parameter": [[60, 3.1], [60, 3.1], [61, 3.5], [61, 3.5], [63, 3.0], [63, 3.0], [69, 2.6], [69, 2.6], [75, 3.2], [75, 3.2], [76, 3.1], [76, 3.1], [79, 3.0], [79, 3.0], [83, 2.7], [83, 2.7], [126, 2.7], [126, 2.7], [127, 2.7], [127, 2.7], [130, 2.6], [130, 2.6], [133, 2.7], [133, 2.7]]}]}, "measured": ["Measured: density 9.93 g/cm³ (Cu3Ti type (oP8)).", "Measured: density 9.83 g/cm³ (aged filings).", "Measured: linear thermal expansion coefficient 21 10⁻⁶/K (298 to 333 K).", "Measured: linear thermal expansion coefficient 22.2 10⁻⁶/K (289 to 509 K).", "Measured: volume 18.49 Å³/atom (diffraction)."], "structure": {"origin_choice": 2, "cell": {"a": 4.801, "b": 6.005, "c": 5.219}, "sites": [["Ag", "2a", 0.25, 0.25, 0.1731], ["Ag", "4e", 0.25, 0.0004, 0.6623], ["Sn", "2b", 0.25, 0.75, 0.1679]], "relaxed_in": "r²SCAN", "starting_structure": "a measured one from the Crystallography Open Database"}, "ground_state": {"method": "r²SCAN", "program": "dft", "energy_above_hull_meV_per_atom": 19, "magnetic_order": "none"}, "notes_on_the_results": {"notes": ["The wavevectors were chosen by the learned potentials PET-MAD and PET-OMat, which give 28.3 and 39.7 × 10⁻⁶/K for the mean coefficient, on structures that the potentials relaxed and DFT didn't. To judge by them, this set may miss the mean coefficient by 1.2 × 10⁻⁶/K, and an axis by 7.3.", "By 700 K its length along an axis has changed by over 1.7%, beyond which this first-order theory isn't trusted. At face value, and if the crystal stays solid, its mean coefficients in 10⁻⁶/K are 24.5 at 700 K, 24.7 at 1000 K, 24.8 at 1300 K and an average of 24.5 from 300 to 1000 K, none of which is counted as a result.", "No mode at these wavevectors has a negative Grüneisen parameter.", "In DFT the crystal has no imaginary mode at the wavevectors that were calculated for these numbers, near the volume that zero-point motion gives it. The electrons are smeared by 0.25 eV, which can hide an instability that comes from states near the Fermi level. The crystal is stable throughout the zone in the learned potentials PET-OMAD, PET-MAD and PET-OMat, on structures that the potentials relaxed and DFT didn't.", "A separate calculation of its harmonic spectrum, by frozen waves, found no imaginary mode at its own wavevectors."]}, "run_times": {"this_property": ["The learned potential PET-OMAD, relaxation, and quasi-harmonic phonons in supercells (8-atom unit cell): 1.7 min on 4 vCPUs (Intel Xeon).", "The learned potential PET-MAD, relaxation, and quasi-harmonic phonons in supercells (8-atom unit cell): 83 s on 4 vCPUs (Intel Xeon).", "The learned potential PET-OMat, relaxation, and quasi-harmonic phonons in supercells (8-atom unit cell): 81 s on 4 vCPUs (Intel Xeon).", "r²SCAN single point, 24 runs (8 atoms, 560 k-points): 21 to 29 s each on 4 vCPUs (AMD EPYC), summing to 11 min.", "r²SCAN single point, 90 runs (16 atoms): from 14 s (96 k-points) to 30 s (120 k-points) on 16 vCPUs (AMD EPYC), summing to 32 min.", "Together these used 9.6 vCPU-hours."]}}